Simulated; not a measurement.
{"formula": "WIr3", "space_group": "Pmmn", "property": "electric field gradients and quadrupole couplings", "method": {"name": "r²SCAN", "program": "dft", "known_error": "These runs use's own PAW data, which differ from the ground state's."}, "notes": ["The gradients are for atoms at rest. Vzz is the tensor's principal value of largest size. A coupling is the size of eQVzz/h, for the isotope's tabulated quadrupole moment Q (Stone, IAEA, INDC(NDS)-0833, 2021). A site's number counts its element's sites in the structure's order.", "Spin–orbit coupling is left out, which can move the gradients at and beside W and Ir. In our tests it moved some heavy elements' by next to nothing, and Bi's in Bi₂Se₃ by over half.", "We haven't compared a gradient at W with measurement, so the known error doesn't cover it."], "caution": "Some of these results are doubtful; see the notes after them.", "structure": {"origin_choice": 2, "cell": {"a": 4.365, "b": 5.522, "c": 4.808}, "sites": [["W", "2a", 0.25, 0.25, 0.1688], ["Ir", "2b", 0.25, 0.75, 0.1655], ["Ir", "4e", 0.25, 0.0051, 0.6705]], "relaxed_in": "r²SCAN", "starting_structure": "a calculated one from the Alexandria database"}, "values": {"sites": {"W": {"Vzz_1e21_V_per_m2": 5.74, "asymmetry": 0.09}, "Ir1": {"Vzz_1e21_V_per_m2": 5.08, "asymmetry": 0.55, "Vzz_axis": "along b (towards a neighbouring W)", "isotope": "191Ir", "quadrupole_coupling_size_MHz": 100, "highest_NQR_line_MHz": 52.6}, "Ir2": {"Vzz_1e21_V_per_m2": 4.92, "asymmetry": 0.25, "Vzz_axis": "at 55° to its shortest bond (to Ir)", "isotope": "191Ir", "quadrupole_coupling_size_MHz": 97.1, "highest_NQR_line_MHz": 49.1}}}, "ground_state": {"method": "r²SCAN", "program": "dft", "energy_above_hull_meV_per_atom": 28, "magnetic_order": "none"}, "notes_on_the_results": {"notes": ["By Löwdin's projections in the DFT code, Ir1's d orbitals hold 7.88 electrons, and dxy + dx²−y² − (dxz + dyz)/2 − dz² is +0.02, with z along the axis of Vzz; Ir2's d orbitals hold 7.86 electrons, and dxy + dx²−y² − (dxz + dyz)/2 − dz² is 0.00, with z along the axis of Vzz. These counts move charge from anions to cations, so they compare only between sites with like neighbours, and to about 0.03 electron. A positive imbalance makes Vzz more positive, but uneven p orbitals, which aren't counted, often outweigh it.", "The gradient at Ir1 and Ir2 is less sure than the known error says.", "At W, a coarser mesh of k-points may change the gradient by up to a quarter, or by 0.04 × 10²¹ V/m² where it is small.", "The remaining notes are on the crystal's structure and ground state.", "The crystal lies 28 meV per atom above another structure of this formula, a measured one (COD 1538094) in space group P6_3/mmc."]}, "run_times": {"this_property": ["r²SCAN single point with electric field gradients (8 atoms, 3,388 k-points): 42 s on 4 vCPUs (AMD EPYC).", "r²SCAN single point with electric field gradients on a coarser k-mesh as a check (8 atoms, 1,620 k-points): 72 s on 4 vCPUs (Intel Xeon).", "r²SCAN single point (8 atoms, 756 k-points): 38 s on 4 vCPUs (Intel Xeon).", "Together these used 10 vCPU-minutes."]}}